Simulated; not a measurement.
{"formula": "FrBrCl2", "space_group": "R-3m", "property": "spin–orbit splittings at the band edges", "method": {"name": "r²SCAN with spin–orbit coupling", "program": "dft", "known_error": "In our tests on 11 semiconductors with no atom heavier than tellurium, r²SCAN's split-off energies were typically 5% under the measured ones (in Carrier and Wei, arXiv:cond-mat/0403409), while its gaps are usually too narrow, and its spin splittings have had only one test against measurement (Sakano et al., arXiv:1205.3005)."}, "notes": ["The bands, and so the gap, were made self-consistent with spin–orbit coupling, with no atom moved.", "The crystal has an inversion, which with time reversal keeps every level twofold, so no band's spins are split.", "Coordinates of k are in the reciprocal axes of the conventional cell.", "The remaining notes are on the crystal's structure and ground state.", "Nearly all the compounds of Fr from which the hull is built are copies of like elements' compounds, so a missing competing phase is likelier than usual.", "The gap of a halide in r²SCAN+rVV10 is typically 25 to 35% too narrow, by our tests."], "structure": {"cell": {"a": 6.23, "c": 11.828}, "sites": [["Fr", "3a", 0, 0, 0], ["Br", "3b", 0, 0, 0.5], ["Cl", "6c", 0, 0, 0.2965]], "relaxed_in": "r²SCAN+rVV10", "starting_structure": "a guess, made by putting other elements into another crystal's structure, with its cell estimated from like compounds, by learned potentials and a fit to DFT's volumes"}, "values": {"r²SCAN_gap_without_the_coupling_eV": 2.68, "r²SCAN_gap_with_the_coupling_eV": 2.66, "valence_top_at": "zone-boundary point k = (0, 0.5, 1)", "conduction_bottom_at": "near k = (0, 0, 0.58)", "valence_spin_splitting_meV": 0, "valence_spin_splitting_coefficient_α_eV_Å": 0, "conduction_spin_splitting_meV": 0, "conduction_spin_splitting_coefficient_α_eV_Å": 0}, "ground_state": {"method": "r²SCAN+rVV10", "program": "dft", "energy_above_hull_meV_per_atom": 0, "magnetic_order": "none"}, "notes_on_the_results": {"notes": ["Without the coupling, neither edge is a threefold level that lies clear of the other bands, so no split-off energy is given."]}, "run_times": {"this_property": ["r²SCAN single point, 2 runs (4 atoms): 5 s (80 k-points) and 8 s (7×7×7 k-mesh) on 4 vCPUs (Intel Xeon).", "r²SCAN single point with band energies, 2 runs (4 atoms, 80 k-points): 5 s (bands at 24 k-points) and 8 s (bands at 71 k-points) on 4 vCPUs (Intel Xeon).", "r²SCAN+SOC single point with band energies (4 atoms, 80 k-points, with a search for the band edges over many further k-points): 32 s on 16 vCPUs (Intel Xeon).", "Together these used 10 vCPU-minutes."]}}